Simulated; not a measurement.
{"reaction": "SbH2(NiPr2) → SbH3 + iPrN=CMe2", "what": "β-Hydride elimination from NiPr2 in (diisopropylamido)dihydridoantimony, in the gas", "ligands": {"NiPr2": "diisopropylamido"}, "about": "Each species is calculated as one uncharged molecule in vacuum, in its lowest form found, whatever its form in a real solid, liquid or vapour. Molecules are chosen to fill series, and some have never been made.", "series": ["β-Hydride elimination from NiPr2 in MH2(NiPr2), in the gas", "β-Hydride elimination from X in SbH2X, in the gas"], "method": {"program": "The DFT code, in Gaussian basis sets, with all electrons and scalar relativity (X2C).", "structures": "Shapes, conformers and spins were searched with the learned potential OrbMol-v2. The lowest few of each spin were then relaxed in PBE0-D3(BJ), which also gave the harmonic vibrations. That used x2c-TZVPPall on C and H, and the energies' basis on other atoms.", "energies": "Single points on those structures, each with a search for lower electronic states, in x2c-TZVPPall (quadruple zeta from K on) with added diffuse functions, and with no counterpoise correction. Open shells are unrestricted, and so is a singlet where that lowers it. Each species has the spin that is lowest in ωB97M-V, which is the main method. ωB97M(2) is a double hybrid.", "CCSD(T)": "On restricted Hartree–Fock orbitals, in x2c-TZVPPall, plus MP2's change on going to x2c-QZVPPall with added diffuse functions. Hf to Hg instead have cc-pwCVTZ-PP and cc-pwCVQZ-PP, with core potentials. The valence is correlated, with any shells just under it, and the rest is frozen. It isn't extrapolated to a complete basis.", "thermal_terms": "An ideal gas at 1 bar, of rigid rotors with PBE0-D3(BJ)'s unscaled harmonic vibrations. The entropy of modes under about 100 cm⁻¹ is damped by Grimme's formula. Only one conformer counts, so entropies and free energies of floppy molecules are rough. All the methods share these terms, and the spin–orbit shift.", "charges_and_bond_orders": "Intrinsic charges and spin populations come from the DFT code's own form of intrinsic atomic orbitals, and bond orders are Wiberg–Mayer indices in similar orbitals.", "spin_orbit_coupling": "Its shift is that of self-consistent two-component PBE0, in a triple-zeta basis with spin–orbit core potentials on heavy atoms. A light degenerate radical has its first-order lowering instead, and a free F, Cl or Br atom has its hydride's shift plus that lowering (an atom's from the DFT code's built-in PBE atom)."}, "check_against_measurements": "This kind of step is unchecked, as the check had no such case. On 16 measured enthalpies of reductive elimination (of H2, CH4, SiH4 or a halogen, mostly from groups 13 and 14), ωB97M-V is off by a mean of 11 kJ/mol (3.7%), and passes the marks that were set beforehand.", "check_of_the_search": "Of 139 random reactions that were searched again, with 2.5 times the effort and other random starts, 0 of 263 species and 2 of 32 saddles came out over 4 kJ/mol lower. The largest fall in a barrier was 41 kJ/mol (13%). The reaction enthalpies moved by a mean of 0.1 kJ/mol (0.04%). That leaves out 1 whose repeat hadn't ended.", "products_less_reactants": {"enthalpy_at_298_K_kJ_per_mol": {"ωB97M-V": 41.8, "PBE0-D3(BJ)": 46.3, "r²SCAN-D4": 36.0, "ωB97M(2)": 44.6, "CCSD(T)": 43.1}, "agreement": "The 5 values agree on its sign. They span 10 kJ/mol, or 25% of ωB97M-V's.", "its_parts_kJ_per_mol": {"ωB97M-V electronic energy": 59.6, "spin–orbit shift": -0.1, "PBE0-D3(BJ) zero-point energy": -21.8, "heating to 298 K": 4.1}, "PBE0-D3(BJ)_entropy_at_298_K_J_per_mol_K": 172, "ωB97M-V_Gibbs_energy_at_1_bar_kJ_per_mol": {"298 K": -10, "500 K": -44, "700 K": -79}, "D3(BJ)_dispersion's_part_of_PBE0's_value_kJ_per_mol": 21.1}, "barrier": {"path": "One step, in the reactant's spin, in which a hydrogen moves from the ligand's β carbon to the centre, through a four-membered ring. No other mechanism was searched, and one may be faster.", "search": "It's the lowest found in 24 tries with the learned potential OrbMol-v2, refined in PBE0-D3(BJ). It was followed downhill to both sides in PBE0-D3(BJ) too.", "check_against_measurements": "This reaction counts as unchecked, as the check had too few cases like it. A check on 9 measured activation energies (of β-hydride elimination from alkyls of B, Al and Ga, and of the decay of SiH4, Si2H6 and GeH4) missed its marks, as only 5 gave a saddle in PBE0. With ωB97M-V added for such saddles, 9 of the same cases give one, and ωB97M-V is off by a mean of 10 kJ/mol (6.3%), and most on Si2H6, whose saddle lies under its products. Its changes between like molecules are 83% off, and too few are clear for a verdict.", "from_the_separate_reactants_to_the_saddle_without_tunnelling": {"enthalpy_at_298_K_kJ_per_mol": {"ωB97M-V": 257.8, "PBE0-D3(BJ)": 246.4, "r²SCAN-D4": 235.0, "ωB97M(2)": 262.0, "CCSD(T)": 259.8}, "agreement": "The 5 values agree on its sign. They span 27 kJ/mol, or 10% of ωB97M-V's.", "its_parts_kJ_per_mol": {"ωB97M-V electronic energy": 278.0, "spin–orbit shift": 0.0, "PBE0-D3(BJ) zero-point energy": -19.4, "heating to 298 K": -0.8}, "PBE0-D3(BJ)_entropy_at_298_K_J_per_mol_K": -7, "ωB97M-V_Gibbs_energy_at_1_bar_kJ_per_mol": {"298 K": 260, "500 K": 260, "700 K": 260}, "D3(BJ)_dispersion's_part_of_PBE0's_value_kJ_per_mol": -0.9}, "saddle_in_PBE0-D3(BJ)": {"imaginary_wavenumber_cm⁻¹": 922, "breaking": [{"bond": "C–H", "length_Å": 1.959, "order": 0.16}, {"bond": "Sb–N", "length_Å": 2.244, "order": 0.5}], "forming": [{"bond": "Sb–H", "length_Å": 2.037, "order": 0.44}], "moving_hydrogen's_intrinsic_charge_e": -0.34, "centre's_intrinsic_charge_e": 0.58, "atoms_Å": "Sb 0.000 0.000 0.000; H -0.134 -1.752 -0.336; H -0.262 -0.373 1.653; C 2.307 -1.867 1.792; C 2.823 -1.596 0.385; C 2.682 -2.821 -0.504; N 2.182 -0.454 -0.264; C 2.697 0.752 -0.169; C 2.378 1.775 -1.210; C 3.937 1.053 0.610; H 2.922 -2.636 2.265; H 2.337 -0.970 2.414; H 1.278 -2.225 1.770; H 3.891 -1.369 0.457; H 3.222 -3.664 -0.069; H 3.086 -2.624 -1.498; H 1.632 -3.093 -0.611; H 1.172 1.428 0.858; H 3.173 1.708 -1.966; H 1.432 1.583 -1.712; H 2.376 2.781 -0.796; H 4.008 0.472 1.526; H 3.953 2.113 0.854; H 4.818 0.842 -0.006"}}, "rates": {"method": "Transition-state theory for this one path, with no tunnelling or recrossing. It's capped where the step or its reverse would outrun the collisions of hard spheres 5 Å across. It's the forward rate alone, in the high-pressure limit, so a small molecule at a reactor's pressure can be far slower, and a surface far faster. The rates aren't checked against measurements, and an error of 10 kJ/mol changes one 8-fold at 300 °C. The methods share their entropies, whose error can be tenfold too, and isn't in the spread.", "200 °C": {"log10_of_the_rate_per_s": {"ωB97M-V": -15.7, "PBE0-D3(BJ)": -14.5, "r²SCAN-D4": -13.2, "ωB97M(2)": -16.2, "CCSD(T)": -16.0}, "spread_across_methods_in_powers_of_ten": 3.0, "in_ωB97M-V": {"set_by": "the saddle", "ΔH_kJ_per_mol": 258, "log10_of_the_prefactor_of_exp(−ΔH/RT)_per_s": 12.8}}, "300 °C": {"log10_of_the_rate_per_s": {"ωB97M-V": -10.6, "PBE0-D3(BJ)": -9.6, "r²SCAN-D4": -8.6, "ωB97M(2)": -11.0, "CCSD(T)": -10.8}, "spread_across_methods_in_powers_of_ten": 2.5, "in_ωB97M-V": {"set_by": "the saddle", "ΔH_kJ_per_mol": 258, "log10_of_the_prefactor_of_exp(−ΔH/RT)_per_s": 12.9}}, "400 °C": {"log10_of_the_rate_per_s": {"ωB97M-V": -7.0, "PBE0-D3(BJ)": -6.2, "r²SCAN-D4": -5.3, "ωB97M(2)": -7.4, "CCSD(T)": -7.2}, "spread_across_methods_in_powers_of_ten": 2.1, "in_ωB97M-V": {"set_by": "the saddle", "ΔH_kJ_per_mol": 258, "log10_of_the_prefactor_of_exp(−ΔH/RT)_per_s": 13.0}}}, "species": [{"species": "SbH2(NiPr2)", "name": "(diisopropylamido)dihydridoantimony", "formula": "C6H16NSb", "spin": "singlet", "starts_relaxed": {"by the learned potential": 32, "by DFT, until clearly higher": 3}, "in_PBE0-D3(BJ)": {"bonds_to_the_centre": [{"ligand": "H", "count": 1, "distances_Å": {"Sb–H": 1.728}, "bond_order": 0.93, "relaxed_force_constant_N_per_m": 203, "ligand's_intrinsic_charge_e": -0.14}, {"ligand": "H", "count": 1, "distances_Å": {"Sb–H": 1.714}, "bond_order": 0.95, "relaxed_force_constant_N_per_m": 219, "ligand's_intrinsic_charge_e": -0.11}, {"ligand": "NiPr2", "count": 1, "distances_Å": {"Sb–N": 2.025}, "bond_order": 0.88, "relaxed_force_constant_N_per_m": 258, "ligand's_intrinsic_charge_e": -0.32}], "angles_degrees": {"H–Sb–H": [90], "H–Sb–N": [93, 98]}, "centre's_charge_e": {"intrinsic": 0.56, "Bader": 1.21}, "dipole_moment_D": 0.77, "highest_filled_level_eV": -6.01, "orbital_gap_eV": 5.58, "zero_point_energy_kJ_per_mol": 546.6, "entropy_at_298_K_J_per_mol_K": 447, "strongest_harmonic_infrared_bands_[cm⁻¹,km/mol]": [[1227, 101], [1873, 215], [1937, 184], [3121, 93], [3136, 59]], "atoms_Å": "Sb 0.000 0.000 0.000; H 0.102 1.006 1.401; H -0.692 1.295 -0.883; C 3.006 -1.325 0.734; C 2.831 -0.736 -0.664; C 2.503 -1.831 -1.669; N 1.853 0.345 -0.740; C 2.363 1.713 -0.759; C 3.133 2.001 -2.043; C 3.182 2.091 0.471; H 3.812 -2.062 0.752; H 3.232 -0.550 1.466; H 2.092 -1.837 1.052; H 3.793 -0.303 -0.956; H 3.255 -2.623 -1.651; H 2.447 -1.420 -2.677; H 1.537 -2.288 -1.436; H 1.480 2.359 -0.772; H 4.054 1.418 -2.105; H 2.520 1.763 -2.914; H 3.413 3.055 -2.091; H 2.614 1.916 1.386; H 3.458 3.147 0.440; H 4.107 1.511 0.524"}}, {"species": "SbH3", "name": "antimony trihydride", "formula": "H3Sb", "spin": "singlet", "starts_relaxed": {"by the learned potential": 16, "by DFT, until clearly higher": 3}, "in_PBE0-D3(BJ)": {"bonds_to_the_centre": [{"ligand": "H", "count": 3, "distances_Å": {"Sb–H": 1.708}, "bond_order": 0.99, "relaxed_force_constant_N_per_m": 228, "ligand's_intrinsic_charge_e": -0.09}], "angles_degrees": {"H–Sb–H": [92]}, "centre's_charge_e": {"intrinsic": 0.26, "Bader": 0.97}, "dipole_moment_D": 0.26, "highest_filled_level_eV": -7.52, "orbital_gap_eV": 7.17, "zero_point_energy_kJ_per_mol": 50.2, "entropy_at_298_K_J_per_mol_K": 233, "strongest_harmonic_infrared_bands_[cm⁻¹,km/mol]": [[799, 57], [842, 38], [1971, 459]], "atoms_Å": "Sb 0.000 0.000 0.000; H 1.153 -0.791 -0.980; H -1.027 0.261 -1.340; H -0.774 -1.479 0.363"}}, {"species": "iPrN=CMe2", "name": "N-isopropyl-2-propanimine", "formula": "C6H13N", "smiles": "CC(C)=NC(C)C", "spin": "singlet"}], "run_times": ["search over shapes, conformers and spins, with the learned potential OrbMol-v2, 3 runs (4 to 24 atoms): 21 to 222 s each on 4 vCPUs (AMD EPYC).", "PBE0-D3(BJ) relaxations and vibrations, in the DFT code, 2 runs (20 to 24 atoms): 37 to 437 s each on 8 vCPUs (AMD EPYC).", "single points in four functionals, with PBE0's charges and bond orders, in the DFT code, 3 runs (20 to 24 atoms): 65 to 256 s each on 8 vCPUs (AMD EPYC).", "PBE0-D3(BJ) relaxations and vibrations, in the DFT code (4 atoms): 51 s on 4 vCPUs (AMD EPYC).", "single points in four functionals, with PBE0's charges and bond orders, in the DFT code (4 atoms): 22 s on 4 vCPUs (AMD EPYC).", "PBE0 single points without and with spin–orbit coupling, in the DFT code, 2 runs (24 atoms): 21 to 26 s each on 8 vCPUs (AMD EPYC).", "CCSD(T) in a triple-zeta basis, and MP2 in a quadruple-zeta one, in the DFT code, 2 runs (24 atoms): 438 to 458 s each on 32 vCPUs (AMD EPYC).", "PBE0 single points without and with spin–orbit coupling, in the DFT code, 2 runs (4 to 20 atoms): 5 to 14 s each on 4 vCPUs (AMD EPYC).", "CCSD(T) in a triple-zeta basis, and MP2 in a quadruple-zeta one, in the DFT code (4 atoms): 7 s on 4 vCPUs (AMD EPYC).", "CCSD(T) in a triple-zeta basis, and MP2 in a quadruple-zeta one, in the DFT code (20 atoms): 142 s on 16 vCPUs (AMD EPYC).", "search for the saddle point, with the learned potential OrbMol-v2 (24 atoms): 773 s on 4 vCPUs (AMD EPYC).", "PBE0-D3(BJ) saddle search and vibrations, in the DFT code (24 atoms): 609 s on 8 vCPUs (AMD EPYC)."]}